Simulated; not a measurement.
{"title": "On α-AlF₃(01-12) at its fivefold site, one Al atom takes 1 NMe₂ in exchange for the surface's halide", "sort": "ligand exchange", "process": "A model of a step in thermal atomic layer etching. Materials and reagents are varied systematically, so this pair needn't be a known or workable etch.", "surface": "α-AlF₃(01-12) at its fivefold site. The reacting atom is one of the top Al atoms, chosen for its low coordination. It starts with 5 F as neighbours, of which no F is terminal.", "notation": "Each energy is that of its equation's right side less the left, so it's negative where energy is released. What isn't in square brackets is a gas. NMe₂ is dimethylamide.", "series": [{"series": "On fluorides and fluorinated surfaces, a metal atom takes 1 NMe₂ in exchange for the surface's halide", "what_changes": "the surface", "here": "α-AlF₃(01-12) at its fivefold site"}, {"series": "On surfaces of AlF₃, a metal atom takes 1 NMe₂ in exchange for the surface's halide", "what_changes": "the face or the site", "here": "α-AlF₃(01-12) at its fivefold site"}, {"series": "On the fivefold site of the (01-12) face of a trifluoride of corner-sharing octahedra, a metal atom takes 1 NMe₂ in exchange for the surface's halide", "what_changes": "the compound", "here": "AlF₃"}, {"series": "On α-AlF₃(01-12) at its fivefold site, one Al atom takes 1 of an anionic ligand in exchange for the surface's halide", "what_changes": "the ligand", "here": "NMe₂"}, {"series": "On α-AlF₃(01-12) at its fivefold site, one Al atom takes one NMe₂ after another", "what_changes": "their number", "here": 1}], "method": {"slab": "The slab was cut from the crystal, at r²SCAN+rVV10's lattice, as a stoichiometric and nonpolar one whose ending the learned potential PET-MAD chose. Both its sides were relaxed in r²SCAN+rVV10 before its lowest atoms were held. For this record DFT relaxed all but the 56 held atoms of the slab's 192 (Al₄₈F₁₄₄), in a periodic cell of 13.87 by 13.87 Å at 88° (1.92 nm²) that is 30 Å high.", "dft": "Plane-wave PAW DFT in our DFT code, with a cutoff of 570 eV (around which the plane waves fade out), the Γ point alone, Gaussian smearing of 0.02 eV and a dipole correction. Each gas is one molecule in a box, at the same cutoff. Structures were converged on r²SCAN+rVV10's own forces, to 0.03 eV/Å unless a doubt says otherwise, by our optimiser, in which a learned potential only chooses the next point. Each energy is then a single point with a search for lower electronic states, magnetic ones included. The values in HSE06-D3(BJ), rev-vdW-DF2, RPBE and ωB97M-V are such single points on r²SCAN+rVV10's structures, and not those methods' own minima or saddles. RPBE has no dispersion term, so can put a state that dispersion binds, as it does a large adsorbed molecule, far too high.", "search": "Each changed surface was searched with the potential PET-MAD-S 1.6, learned from r²SCAN without spin, with D3(BJ) added, in 144 to 576 relaxations from random starts, short hot dynamics, ligands placed anew and hops of anions. Only forms in which every ligand is whole and bonded to the reacting atom, and no other metal atom has moved by over 1.6 Å, were counted. Those counts include a deeper search, from new starts and with more moves of anions, for the surface without its Al atom and 3 F. The vacancy was also searched without the limit on moves. More starts were then made from these states' forms and their relatives' (with other ligands, or more or fewer, on this slab or a like one), and most were first relaxed and ranked with a second learned potential. Such a start led DFT to the given form of [the surface without its Al atom and 3 F, with its other metal atoms free to change sites]. This record's counts and times leave out that ranking, and the starts that weren't kept. Molecules' shapes and spins were searched with the learned potential OrbMol-v2. DFT relaxed the lowest one or few of each, and its own lowest is given. A lower form may exist.", "crystal": "The bulk crystal is AlF₃ in the space group R-3c, relaxed in r²SCAN+rVV10, with a 5×5×5 mesh of k-points."}, "known_errors": ["This sort missed our check against the temperatures at which chlorosilanes and TiCl₄ begin to etch fluoride powders, which tests only an order. Over 17 cases, the energy of an atom's whole removal from one flat face in r²SCAN+rVV10 put 28 of 38 like pairs (74%) in the measured order, where the mark was 75% and chance gives 50%. Those cases rest on seven slabs, and no other ligand or sort of surface was tested.", "A search with twice the effort and another seed led DFT to a form of one of the changed surfaces over 0.1 eV lower in 11 of 46 repeated cases (by up to 1.33 eV). Those repeats were made without any deeper search. On halides, slabs with 1.5 to 2.1 times the atoms changed 12 cases' energies by 0.076 eV on average (2.1% of their mean size), and by at most 0.22. VASP, on the same structures and where it found the same total moments, changed 26 cases' energies by 0.035 eV on average (1.3% of their mean size), and by at most 0.18. A finer k-mesh changed 24 cases' energies by 0.007 eV on average (0.2% of their mean size), and by at most 0.08.", "With two or more ligands on the atom, one search alone can miss a far lower form. ", "Molecules and crystals passed our check of the changes between like cases, against measured or tabulated enthalpies, which include the vibrations that these energies lack. r²SCAN+rVV10's mean errors, with their shares of the enthalpies' mean size, were 0.17 eV (5%) for 19 sublimations of halides, 0.10 eV (9%) for 13 gaseous dimers and adducts, 0.31 eV (33%) for 9 gas reactions that each exchange two to four F for Cl (half of it from InF₃ alone) and 0.33 eV (35%) for 4 reactions that form gaseous acetylacetonates. In the first two groups its values mostly lie above the enthalpies. On r²SCAN+rVV10's structures the four shares were 4, 8, 50 and 52% in HSE06-D3(BJ); 11, 10, 39 and 46% in rev-vdW-DF2; 43, 42, 41 and 53% in RPBE; 4, 5, 35 and 24% in ωB97M-V.", "Energies are electronic ones, extrapolated to no smearing, with no zero-point, thermal or entropy terms and no spin–orbit coupling. They hold for this slab and coverage, and the slab's size wasn't varied for this case.", "These are differences between minima. No barrier was calculated, nor any decomposition of the ligands, and each gas is the one written molecule, though some would condense or form larger ones."], "values": [{"quantity": "energy to take up the last ligand from its acid", "definition": "[the starting surface] + HNMe₂ → [the surface with 1 NMe₂ on its Al atom and 1 F fewer] + HF", "eV": {"r²SCAN+rVV10": 1.22, "HSE06-D3(BJ)": 1.22, "rev-vdW-DF2": 1.16, "RPBE": 1.85, "ωB97M-V": 1.13}, "agreement": "The 4 methods with dispersion agree on the sign, and span 0.09 eV, or 7% of r²SCAN+rVV10's value. RPBE, without dispersion, has the same sign as r²SCAN+rVV10."}, {"quantity": "energy for the atom to leave with its ligands", "definition": "[the surface with 1 NMe₂ on its Al atom and 1 F fewer] → [the surface without its Al atom and 3 F] + AlF₂(NMe₂)", "eV": {"r²SCAN+rVV10": 5.37, "HSE06-D3(BJ)": 4.84, "rev-vdW-DF2": 4.44, "RPBE": 2.31, "ωB97M-V": 5.2}, "agreement": "The 4 methods with dispersion agree on the sign, and span 0.93 eV, or 17% of r²SCAN+rVV10's value. RPBE, without dispersion, has the same sign as r²SCAN+rVV10."}, {"quantity": "energy for the atom to leave as its plain halide", "definition": "[the starting surface] → [the surface without its Al atom and 3 F] + AlF₃", "eV": {"r²SCAN+rVV10": 5.7, "HSE06-D3(BJ)": 5.23, "rev-vdW-DF2": 4.76, "RPBE": 3.24, "ωB97M-V": 5.46}, "agreement": "The 4 methods with dispersion agree on the sign, and span 0.94 eV, or 16% of r²SCAN+rVV10's value. RPBE, without dispersion, has the same sign as r²SCAN+rVV10."}, {"quantity": "energy of the whole removal from this site", "definition": "[the starting surface] + HNMe₂ → [the surface without its Al atom and 3 F] + AlF₂(NMe₂) + HF", "eV": {"r²SCAN+rVV10": 6.59, "HSE06-D3(BJ)": 6.06, "rev-vdW-DF2": 5.6, "RPBE": 4.16, "ωB97M-V": 6.33}, "agreement": "The 4 methods with dispersion agree on the sign, and span 0.99 eV, or 15% of r²SCAN+rVV10's value. RPBE, without dispersion, has the same sign as r²SCAN+rVV10."}, {"quantity": "energy of the vacancy's healing", "definition": "[the surface without its Al atom and 3 F] → [the surface without its Al atom and 3 F, with its other metal atoms free to change sites]", "eV": {"r²SCAN+rVV10": -0.71, "HSE06-D3(BJ)": -0.54, "rev-vdW-DF2": -0.72, "RPBE": -0.78, "ωB97M-V": -0.74}, "agreement": "The 4 methods with dispersion agree on the sign, and span 0.20 eV, or 28% of r²SCAN+rVV10's value. RPBE, without dispersion, has the same sign as r²SCAN+rVV10."}, {"quantity": "energy of the whole removal from the bulk crystal", "definition": "[one Al atom's share of the bulk crystal] + HNMe₂ → AlF₂(NMe₂) + HF", "eV": {"r²SCAN+rVV10": 4.32, "HSE06-D3(BJ)": 3.97, "rev-vdW-DF2": 3.67, "RPBE": 2.73, "ωB97M-V": 4.12}, "agreement": "The 4 methods with dispersion agree on the sign, and span 0.65 eV, or 15% of r²SCAN+rVV10's value. RPBE, without dispersion, has the same sign as r²SCAN+rVV10."}, {"quantity": "dimerisation energy of the product", "definition": "2 AlF₂(NMe₂) → (AlF₂(NMe₂))₂", "eV": {"r²SCAN+rVV10": -3.12, "HSE06-D3(BJ)": -2.99, "rev-vdW-DF2": -2.79, "RPBE": -2.22, "ωB97M-V": -3.02}, "agreement": "The 4 methods with dispersion agree on the sign, and span 0.33 eV, or 11% of r²SCAN+rVV10's value. RPBE, without dispersion, has the same sign as r²SCAN+rVV10."}, {"quantity": "energy to take up the last ligand from another reagent", "definition": "[the starting surface] + Ga(NMe₂)₃ → [the surface with 1 NMe₂ on its Al atom and 1 F fewer] + GaF(NMe₂)₂", "eV": {"r²SCAN+rVV10": 0.49, "HSE06-D3(BJ)": 0.54, "rev-vdW-DF2": 0.47, "RPBE": 0.94, "ωB97M-V": 0.43}, "agreement": "The 4 methods with dispersion agree on the sign, and span 0.11 eV, or 22% of r²SCAN+rVV10's value. RPBE, without dispersion, has the same sign as r²SCAN+rVV10."}, {"quantity": "energy of the whole removal from this site by that reagent", "definition": "[the starting surface] + Ga(NMe₂)₃ → [the surface without its Al atom and 3 F] + AlF₂(NMe₂) + GaF(NMe₂)₂", "eV": {"r²SCAN+rVV10": 5.85, "HSE06-D3(BJ)": 5.38, "rev-vdW-DF2": 4.91, "RPBE": 3.25, "ωB97M-V": 5.63}, "agreement": "The 4 methods with dispersion agree on the sign, and span 0.94 eV, or 16% of r²SCAN+rVV10's value. RPBE, without dispersion, has the same sign as r²SCAN+rVV10."}], "notes": ["In the search for the surface with 1 NMe₂ on its Al atom and 1 F fewer, the learned potential met a form 0.56 eV below its own lowest, in which a ligand was no longer bonded to the reacting atom, and which DFT didn't calculate. That form was passed over, so the state may be metastable.", "The energies of leaving and removal are to the vacancy at the atom's own site. Adding the energy of healing gives them once its neighbours have moved."], "states": {"about": "All of these are r²SCAN+rVV10's, unless a key names another method. An atom's number is its place in the cell, and a bonded neighbour is any atom within about 1.3 times the sum of the covalent radii. A slab's gap and edges are those of the whole thin slab at its k-points, surface states and underside included, so they aren't the material's own. Where a molecule has no bound empty level, its LUMO is a state of its box. The dipole is the whole cell's, and is positive where its positive end is on top. Numbers differ from state to state. Positions are those of the reacting atom, its ligands and their bonded neighbours, or of the atoms around a vacancy, with the vacuum along +z.", "each": [{"state": "the starting surface", "formula": "Al₄₈F₁₄₄", "bonded_neighbours_Å": {"Al16": "F102 1.73, F103 1.75, F101 1.76, F100 1.76, F104 1.76"}, "bonds_that_tie_it_to_the_surface_Å": {"Al16": [1.73, 1.75, 1.76, 1.76, 1.76]}, "bader_charges_e": {"Al16": 2.66}, "gap_eV": {"r²SCAN+rVV10": 6.76, "HSE06-D3(BJ)": 8.2}, "band_edges_from_the_vacuum_eV": {"r²SCAN+rVV10": {"highest_filled": -10.18, "lowest_empty": -3.42}, "HSE06-D3(BJ)": {"highest_filled": -11.37, "lowest_empty": -3.17}}, "dipole_e_Å": 0.0, "positions_Å": "Al16 10.92 3.88 14.53; F100 12.66 4.09 14.42; F101 10.80 5.52 15.13; F102 10.51 4.20 12.88; F103 9.29 3.56 15.10; F104 11.20 2.14 14.41"}, {"state": "the surface with 1 NMe₂ on its Al atom and 1 F fewer", "formula": "Al₄₈C₂H₆NF₁₄₃", "other_starts_relaxed_by_dft_lie_higher_by_eV": [0.52, 1.16], "bonded_neighbours_Å": {"Al16": "F100 1.79, F103 1.82, F182 1.84, F102 1.84, F101 1.87, N192 2.13"}, "bonds_that_tie_it_to_the_surface_Å": {"Al16": [1.79, 1.82, 1.84, 1.84, 1.87]}, "ligands'_bonds_to_metal_atoms_Å": ["NMe₂: N192–Al16 2.13, N192–Al45 2.03"], "rise_from_its_starting_place_Å": 0.2, "bader_charges_e": {"Al16": 2.63, "N192": -1.49, "sum over the ligands": -0.74}, "gap_eV": {"r²SCAN+rVV10": 5.08, "HSE06-D3(BJ)": 6.05}, "band_edges_from_the_vacuum_eV": {"r²SCAN+rVV10": {"highest_filled": -7.88, "lowest_empty": -2.8}, "HSE06-D3(BJ)": {"highest_filled": -8.6, "lowest_empty": -2.55}}, "dipole_e_Å": 0.75, "positions_Å": "Al16 11.19 3.92 14.73; Al45 14.18 3.86 14.82; F100 10.82 5.63 15.08; F101 10.54 4.11 12.98; F102 9.43 3.59 15.15; F103 11.36 2.14 14.39; F182 12.75 4.38 13.86; N192 12.71 3.84 16.22; C193 12.67 2.68 17.16; C194 12.69 5.01 17.14; H195 11.80 2.77 17.81; H196 13.56 2.67 17.78; H197 12.58 1.74 16.64; H198 11.77 5.03 17.72; H199 12.76 5.95 16.62; H200 13.53 4.94 17.84"}, {"state": "HNMe₂", "formula": "C₂H₇N", "bonded_neighbours_Å": {"H1": "N2 1.01"}, "bader_charges_e": {"H1": 0.34, "N2": -1.03}}, {"state": "HF", "formula": "HF", "bonded_neighbours_Å": {"H1": "F2 0.92"}, "bader_charges_e": {"H1": 0.72, "F2": -0.72}}, {"state": "the surface without its Al atom and 3 F", "formula": "Al₄₇F₁₄₁", "other_starts_relaxed_by_dft_lie_higher_by_eV": [0.11, 0.18, 0.31], "bonded_neighbours_Å": {"F100": "Al14 1.70", "F101": "Al17 1.64", "Al35": "F176 1.64, F146 1.74, F91 1.78, F103 1.85, F141 1.87", "Al15": "F174 1.64, F98 1.77, F97 1.80, F99 1.82, F137 1.84", "Al17": "F101 1.64, F60 1.76, F114 1.81, F64 1.83, F102 1.83", "Al44": "F179 1.64, F171 1.72, F166 1.77, F167 1.85, F172 1.88", "F99": "Al43 1.78, Al15 1.82", "Al43": "F170 1.73, F168 1.75, F172 1.76, F169 1.77, F99 1.78"}, "gap_eV": {"r²SCAN+rVV10": 6.02, "HSE06-D3(BJ)": 7.42}, "dipole_e_Å": 0.46, "positions_Å": "Al15 11.12 7.30 14.75; Al17 10.87 0.34 14.80; Al35 7.53 3.87 14.70; Al43 14.56 7.33 14.50; Al44 14.53 3.80 14.86; F99 12.89 7.02 15.03; F100 10.51 4.28 12.85; F101 11.01 1.89 15.33"}, {"state": "AlF₂(NMe₂)", "formula": "AlC₂H₆NF₂", "bonded_neighbours_Å": {"Al1": "F2 1.64, F3 1.64, N4 1.75"}, "bader_charges_e": {"Al1": 2.54, "F2": -0.88, "F3": -0.88, "N4": -1.55}, "homo_lumo_gap_eV": {"r²SCAN+rVV10": 4.54, "HSE06-D3(BJ)": 5.19}, "positions_Å": "Al1 7.34 8.30 8.03; F2 6.17 8.47 9.17; F3 6.91 8.30 6.44; N4 9.01 8.14 8.49; C5 10.10 7.99 7.54; C6 9.47 8.13 9.87; H7 9.72 8.00 6.52; H8 10.64 7.04 7.70; H9 10.83 8.80 7.64; H10 10.18 8.95 10.06; H11 9.99 7.19 10.11; H12 8.63 8.24 10.56"}, {"state": "AlF₃", "formula": "AlF₃", "bonded_neighbours_Å": {"Al1": "F4 1.63, F3 1.63, F2 1.63"}, "bader_charges_e": {"Al1": 2.6, "F4": -0.87}}, {"state": "the surface without its Al atom and 3 F, with its other metal atoms free to change sites", "formula": "Al₄₇F₁₄₁", "other_starts_relaxed_by_dft_lie_higher_by_eV": [0.34, 0.46, 0.76, 0.89], "bonded_neighbours_Å": {"Al44": "F101 1.77, F100 1.78, F99 1.81, F91 1.90, F102 1.93, F142 1.97", "F102": "Al17 1.89, Al44 1.93", "F99": "Al44 1.81, Al15 1.90", "F100": "Al44 1.78, Al14 1.80", "F101": "Al44 1.77, Al35 1.84", "Al35": "F177 1.63, F175 1.81, F104 1.82, F178 1.83, F101 1.84", "Al16": "F136 1.76, F149 1.78, F105 1.80, F178 1.82, F104 1.82, F103 1.83", "Al33": "F171 1.63, F148 1.77, F147 1.80, F172 1.81, F166 1.89"}, "gap_eV": {"r²SCAN+rVV10": 6.68, "HSE06-D3(BJ)": 8.1}, "dipole_e_Å": 0.27}, {"state": "(AlF₂(NMe₂))₂", "formula": "Al₂C₄H₁₂N₂F₄", "bonded_neighbours_Å": {"Al1": "F3 1.65, F2 1.65, N16 1.93, N4 1.93", "Al13": "F15 1.65, F14 1.65, N4 1.93, N16 1.93"}, "bader_charges_e": {"Al1": 2.56, "Al13": 2.56, "F15": -0.88, "N16": -1.57}}, {"state": "Ga(NMe₂)₃", "formula": "GaC₆H₁₈N₃", "bonded_neighbours_Å": {"Ga1": "N11 1.81, N20 1.81, N2 1.81"}, "bader_charges_e": {"Ga1": 1.65, "N20": -1.27}}, {"state": "GaF(NMe₂)₂", "formula": "GaC₄H₁₂N₂F", "bonded_neighbours_Å": {"Ga1": "F2 1.76, N3 1.79, N12 1.79"}, "bader_charges_e": {"Ga1": 1.75, "F2": -0.75, "N12": -1.28}}]}, "run_times": ["r²SCAN+rVV10 relaxation in our DFT code, with the learned potential PET-MAD choosing the steps, 13 runs (188 to 200 atoms): 57 to 392 s each on 16 vCPUs (AMD EPYC, AMD EPYC 9755, Intel Xeon 6975P-C).", "r²SCAN+rVV10 single point in our DFT code, with a search for lower electronic states, 13 runs (188 to 200 atoms): 75 to 738 s each on 16 vCPUs (AMD EPYC, AMD EPYC 9755, Intel Xeon, Intel Xeon 6975P-C).", "search for low forms with the learned potential PET-MAD and D3(BJ), 3 runs (188 to 200 atoms): 2,092 to 7,490 s each on 16 vCPUs (AMD EPYC, Intel Xeon).", "search for low forms with the learned potential PET-MAD and D3(BJ), 3 runs (188 to 192 atoms): 2,976 to 3,801 s each on 32 vCPUs (AMD EPYC).", "rev-vdW-DF2 single point in our DFT code, with a search for lower electronic states, 4 runs (188 to 200 atoms): 57 to 201 s each on 16 vCPUs (AMD EPYC, AMD EPYC 9755).", "RPBE single point in our DFT code, with a search for lower electronic states, 4 runs (188 to 200 atoms): 40 to 109 s each on 16 vCPUs (AMD EPYC, AMD EPYC 9755, Intel Xeon).", "HSE06-D3(BJ) single point in our DFT code, with a search for lower electronic states, 2 runs (188 to 192 atoms): 16 to 24 s each on one H200.", "ωB97M-V single point in our DFT code, with a search for lower electronic states, 2 runs (188 to 192 atoms): 45 to 52 s each on one H200.", "HSE06-D3(BJ) single point in our DFT code, with a search for lower electronic states (200 atoms): 511 s on 16 vCPUs (AMD EPYC).", "a run of our DFT code that needed more memory (200 atoms): 679 s on 16 vCPUs (AMD EPYC).", "ωB97M-V single point in our DFT code, with a search for lower electronic states (200 atoms): 2,201 s on 32 vCPUs (AMD EPYC 9755).", "search for a molecule's low forms with the learned potential OrbMol-v2, 7 runs (2 to 28 atoms): 16 to 105 s each on 8 vCPUs (AMD EPYC, Intel Xeon).", "r²SCAN+rVV10 relaxation of a molecule in our DFT code, with the learned potential OrbMol-v2 choosing the steps, 7 runs (2 to 28 atoms): 12 to 39 s each on 16 vCPUs (AMD EPYC).", "r²SCAN+rVV10 single point of a molecule in our DFT code, with a search for lower electronic states, 4 runs (2 to 12 atoms): 29 to 39 s each on 8 vCPUs (AMD EPYC).", "rev-vdW-DF2 single point of a molecule in our DFT code, with a search for lower electronic states, 4 runs (2 to 12 atoms): 18 to 26 s each on 8 vCPUs (AMD EPYC).", "RPBE single point of a molecule in our DFT code, with a search for lower electronic states, 4 runs (2 to 12 atoms): 9 to 16 s each on 8 vCPUs (AMD EPYC).", "HSE06-D3(BJ) single point of a molecule in our DFT code, with a search for lower electronic states, 3 runs (2 to 10 atoms): 19 to 29 s each on 8 vCPUs (AMD EPYC).", "ωB97M-V single point of a molecule in our DFT code, with a search for lower electronic states, 3 runs (2 to 10 atoms): 63 to 83 s each on 8 vCPUs (AMD EPYC).", "HSE06-D3(BJ) single point of a molecule in our DFT code, with a search for lower electronic states, 4 runs (12 to 28 atoms): 10 to 15 s each on one H200.", "ωB97M-V single point of a molecule in our DFT code, with a search for lower electronic states, 3 runs (12 to 28 atoms): 15 to 29 s each on one H200.", "HSE06-D3(BJ) single point in our DFT code, with a search for lower electronic states (188 atoms): 29 s on one H100.", "ωB97M-V single point in our DFT code, with a search for lower electronic states (188 atoms): 46 s on one H100.", "r²SCAN+rVV10 single point of a molecule in our DFT code, with a search for lower electronic states, 3 runs (20 to 28 atoms): 35 to 44 s each on 16 vCPUs (AMD EPYC).", "rev-vdW-DF2 single point of a molecule in our DFT code, with a search for lower electronic states, 3 runs (20 to 28 atoms): 24 to 39 s each on 16 vCPUs (AMD EPYC, Intel Xeon).", "RPBE single point of a molecule in our DFT code, with a search for lower electronic states, 3 runs (20 to 28 atoms): 14 to 16 s each on 16 vCPUs (AMD EPYC).", "ωB97M-V single point of a molecule in our DFT code, with a search for lower electronic states (24 atoms): 20 s on one H100.", "r²SCAN+rVV10 single point of the bulk crystal in our DFT code, with a search for lower electronic states (8 atoms): 4 s on 16 vCPUs (AMD EPYC).", "rev-vdW-DF2 single point of the bulk crystal in our DFT code, with a search for lower electronic states (8 atoms): 4 s on 16 vCPUs (AMD EPYC).", "RPBE single point of the bulk crystal in our DFT code, with a search for lower electronic states (8 atoms): 3 s on 16 vCPUs (AMD EPYC).", "HSE06-D3(BJ) single point of the bulk crystal in our DFT code, with a search for lower electronic states (8 atoms): 42 s on 16 vCPUs (AMD EPYC).", "ωB97M-V single point of the bulk crystal in our DFT code, with a search for lower electronic states (8 atoms): 23 s on one H200."]}